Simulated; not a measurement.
{"series": "Ga on the Al site of amorphous Al₂O₃ in a stack of amorphous Al₂O₃ on amorphous InGaZnO₄, by its depth at interface 2, amorphous InGaZnO₄ over amorphous Al₂O₃", "what_changes": "its depth, and with it the local bonds and strain, and the potential of any built-in field, which in a glass is an accident of this small cell", "about": "These values are gathered from the members' own records, and the series may have further members that aren't given here. A pair of members is compared in the methods that have both. The methods disagree on it if two put it in opposite orders, each by more than any stated margin, and it's otherwise too close to tell if one is within that margin. Signs are counted likewise. A percentage is null where the mean size is within the margin. Agreement between methods doesn't show that they're right.", "quantities": [{"quantity": "the formation energy of charge 0, in eV, with atoms exchanged with their elements", "methods_and_checks": ["Plane-wave PAW DFT, with waves that fade out about a cutoff of 510 eV and end at 561, the one k-point (¼, ¼, ¼) and 0.01 eV of Gaussian smearing. The meta-GGA r²SCAN and the screened hybrid HSE06 each relaxed all the atoms, at a fixed lattice. Each cell is a periodic stack of 200 to 350 atoms or so, and a charge's images are corrected for in a model of layered dielectrics. Each charge has the lowest form that a search found near that site with the charge kept at the defect. Where a level lies outside the stack's gap, one of its charges is only metastable, and may lie several eV over a form that gives its carrier to the bands. A layer's band edges are calculated apart, in the same functional on a k-mesh, and lined up by the potential at its inner atoms. They are the bulk material's, and lack a thin layer's confinement, though a monolayer's are those of the lone sheet. A crystal's have r²SCAN's shift from spin–orbit coupling, which nothing else has, and a glass's lie in the tails of its bands. Against 10 measured levels of dangling bonds at Si and SiC under SiO₂, HSE06 was 0.58 eV off on average (28% of the gap). That failed our check, as it did no better between like cases than predicting no change. On Si its +1/0 levels were on average 0.31 eV too low (28%), and its 0/−1 levels 0.13 eV too high (12%). On SiC those of a C adatom over a second-layer C, which may not be the measured centre, were 2.01 eV too high (62%). Against 46 measured levels of main-group defects in bulk crystals, placed in the middle of such stacks' channels, HSE06 gave a value for 43, and was 0.13 eV off on average (7% of the gap). That missed our marks, but beat predicting no change between like cases. Against 24 measured levels of transition metals placed likewise, HSE06 was 0.18 eV off on average (13% of the gap). That passed our check. Against 9 measured levels in insulators, which are less surely assigned, HSE06 gave a value for 7, and was 0.54 eV off on average (8% of the insulator's calculated gap), mostly too low. That missed our marks, but beat predicting no change between like cases. Against 36 measured valence offsets at insulators, HSE06 was 0.73 eV off on average (36% of their size), mostly too low. That missed our marks, but beat predicting no change between like cases. HSE06's isotropic hyperfine couplings were a median of 22% from 9 measured ones. That missed our marks, but beat predicting no change between like cases."], "members": [{"member": "4.9 Å into the amorphous Al₂O₃ from interface 2, amorphous InGaZnO₄ over amorphous Al₂O₃ (at Al151, which was bonded to five O)", "HSE06": 2.97, "HISS": 3.13, "r²SCAN": 3.03}, {"member": "2.0 Å into the amorphous Al₂O₃ from interface 2, amorphous InGaZnO₄ over amorphous Al₂O₃ (at Al166, which was bonded to four O)", "HSE06": 3.04, "HISS": 3.19, "r²SCAN": 3.12}, {"member": "1.3 Å into the amorphous Al₂O₃ from interface 2, amorphous InGaZnO₄ over amorphous Al₂O₃ (at Al170, which was bonded to four O)", "HSE06": 2.95, "HISS": 3.12, "r²SCAN": 3.0}, {"member": "0.4 Å into the amorphous Al₂O₃ from interface 2, amorphous InGaZnO₄ over amorphous Al₂O₃ (at Al181, which was bonded to four O)", "HSE06": 3.02, "HISS": 3.17, "r²SCAN": 3.09}], "agreement": {"margin": 0.05, "all methods": {"on_each_member's_sign": {"agree": 4, "disagree": 0}, "on_each_pair's_order": {"agree": 2, "disagree": 0, "too_close_to_tell": 4}}, "HISS against HSE06": {"on_each_member's_sign": {"agree": 4, "disagree": 0}, "on_each_pair's_order": {"agree": 2, "disagree": 0, "too_close_to_tell": 4}, "mean_difference": 0.157, "mean_absolute_difference_as_percent_of_the_mean_size": 5.3, "mean_absolute_difference_in_changes_between_members_as_percent_of_their_mean_size": 21.9}, "r²SCAN against HSE06": {"on_each_member's_sign": {"agree": 4, "disagree": 0}, "on_each_pair's_order": {"agree": 3, "disagree": 0, "too_close_to_tell": 3}, "mean_difference": 0.065, "mean_absolute_difference_as_percent_of_the_mean_size": 2.2, "mean_absolute_difference_in_changes_between_members_as_percent_of_their_mean_size": 31.3}}}]}